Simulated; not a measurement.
{"formula": "Cs2In2(Te4O10)(TeO3)2", "space_group": "P-1", "property": "relaxed structure and ground state", "method": {"name": "LDA", "program": "dft", "in_general": "The crystal is relaxed with density functional theory in a plane-wave PAW code, using LDA, the local density approximation, with spin. DFT starts from a learned potential's guess (PET-MAD or PET-OMat) where that lies near the starting structure, and from the starting structure too where the guess goes far. A few collinear magnetic orders are tried wherever a moment survives, and the relaxation keeps the starting symmetry unless such an order lowers it. All this is at 0 K, for perfectly ordered crystals, without zero-point energy, spin–orbit coupling, a Hubbard U or long-range dispersion forces.", "caveats": ["Its PAW files were made for PBE, and in tests two programs' LDA formation energies typically differed by 0.01 eV per atom, and by 0.02 in oxides."]}, "notes": ["Its formula, as written here, counts as 2 formula units."], "values": {"volume_Å3_per_atom": 16.98, "density_g_per_cm3": 5.7, "formation_energy_eV_per_atom": -1.52, "band_gap_eV": 2.98, "least_direct_gap_eV": 3.0, "magnetic_order": "none"}, "structure": {"cell": {"a": 5.748, "b": 7.589, "c": 11.027, "alpha": 78.93, "beta": 89.51, "gamma": 69.63}, "sites": [["Cs", "2i", 0.1573, 0.6166, 0.3364], ["In", "1a", 0, 0, 0], ["In", "1f", 0.5, 0, 0.5], ["Te", "2i", 0.0661, 0.837, 0.6502], ["Te", "2i", 0.2313, 0.5026, 0.9193], ["Te", "2i", 0.4802, 0.041, 0.1576], ["O", "2i", 0.1116, 0.4561, 0.1067], ["O", "2i", 0.1758, 0.2319, 0.4212], ["O", "2i", 0.2049, 0.7561, 0.9243], ["O", "2i", 0.2508, 0.5756, 0.7308], ["O", "2i", 0.2532, 0.131, 0.9128], ["O", "2i", 0.2634, 0.9038, 0.1589], ["O", "2i", 0.2611, 0.8329, 0.5125], ["O", "2i", 0.379, 0.054, 0.6792]], "relaxed_in": "LDA", "starting_structure": "a measured one from the Crystallography Open Database", "before_relaxation": {"space_group": "P-1", "cell": {"a": 5.808, "b": 7.746, "c": 11.288, "alpha": 79.55, "beta": 89.42, "gamma": 69.38}, "sites": [["Cs", "2i", 0.1813, 0.61, 0.3391], ["In", "1a", 0, 0, 0], ["In", "1f", 0.5, 0, 0.5], ["Te", "2i", 0.0766, 0.8259, 0.6523], ["Te", "2i", 0.2215, 0.5085, 0.9205], ["Te", "2i", 0.4861, 0.0241, 0.1659], ["O", "2i", 0.1107, 0.465, 0.1026], ["O", "2i", 0.1648, 0.2218, 0.4293], ["O", "2i", 0.184, 0.7561, 0.9228], ["O", "2i", 0.2338, 0.5731, 0.7342], ["O", "2i", 0.2395, 0.1287, 0.9023], ["O", "2i", 0.2743, 0.8955, 0.1481], ["O", "2i", 0.2936, 0.8137, 0.5306], ["O", "2i", 0.4068, 0.0767, 0.6727]]}}, "measured": ["Measured at 298 K: a = 5.808 Å, b = 7.746 Å, c = 11.288 Å, α = 79.55°, β = 89.42° and γ = 69.38° (Bae et al., Inorganic Chemistry, 2014; COD 4341257). The relaxed volume is 5.3% smaller. In the measured cell, the relaxed fractional coordinates put every atom within 0.28 Å of its measured place."], "notes_on_the_results": {"notes": ["Relaxed Cs₂In₂(Te₄O₁₀)(TeO₃)₂ (its formula unit is taken as CsInTe₃O₈): space group P-1, 26 atoms in the primitive cell, 16.98 Å³ per atom, 5.70 g/cm³", "Neighbours: Cs has 9 O at 2.85 to 3.42 Å [1 more O at 3.94 Å]. In1 and In2 have 6 O at 2.12 to 2.16 Å [InO₆ octahedron, angles 84 to 96°]. Te1 and Te3 have 3 O at 1.87 to 1.93 Å [TeO₃ trigonal pyramid]. Te2 has 4 O at 1.89 to 2.18 Å. O1 has 2 Te at 1.90 and 2.18 Å (103° apart) and 1 Cs at 3.06 Å. O2 has 1 Te at 1.87 Å, 1 In at 2.12 Å (Te–O–In 115°) and 2 Cs at 2.85 and 3.42 Å. O3 has 1 Te at 1.89 Å and 1 In at 2.14 Å (Te–O–In 143°). O4 has 2 Te at 1.93 and 2.06 Å (117° apart) and 2 Cs at 3.32 and 3.34 Å. O5 and O8 have 1 Te at 1.88 to 1.91 Å, 1 In at 2.15 to 2.16 Å (Te–O–In 113 to 135°) and 1 Cs at 3.20 to 3.42 Å. O6 and O7 have 1 Te at 1.88 Å, 1 In at 2.16 Å (Te–O–In 115 to 116°) and 1 Cs at 2.87 to 2.96 Å.", "Formation energy: −1.520 eV per atom, from bcc Cs (space group Im-3m), tetragonal In (space group I4/mmm), trigonal Te (space group P3_121) and O₂ molecules.", "Magnetism: no moments survive from a start with parallel spins.", "Band gap (LDA): 2.98 eV, indirect, from a point near k = (0.38, 0.55, 0.49) to a point near k = (0.53, 0.26, 0.32). At their nearest, the two edges' k-points lie 0.18 Å⁻¹ apart. The least direct gap is 3.00 eV, at a point near k = (0.55, 0.38, 0.42). Here k is in the reciprocal axes of the conventional cell."]}, "run_times": {"this_calculation": ["The learned potential PET-MAD, first guess at the structure, which DFT may not use (26 atoms): 19 s on 4 vCPUs (Intel Xeon).", "LDA single point, 2 runs (26 atoms): 12 s (100 k-points) and 17 s (24 k-points, spin-polarised) on 16 vCPUs.", "LDA relaxation (26 atoms, 24 k-points, 9 steps): 12 s on 16 vCPUs (AMD EPYC).", "LDA single point with band energies, 3 runs (26 atoms, 24 k-points): from 6 s (bands at 30 k-points) to 21 s (bands at 88 k-points) on 16 vCPUs, summing to 46 s.", "Together these used 24 vCPU-minutes."]}}